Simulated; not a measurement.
{"material": "amorphous Mg₁O₀.₈₆N₀.₁ on Si", "family": "amorphous insulators on silicon, germanium and other cubic channels", "design": {"channel": "Si", "host": "Mg", "guest": null, "share": 0.3, "nitrogen": 0.1}, "what": "one periodic stack of amorphous Mg₁O₀.₈₆N₀.₁ and Si(001), with two interfaces", "formula": "Mg76N8O80Si88", "method": "A stack is periodic, with two abrupt interfaces on Si(001), and has no native oxide, interlayer, hydrogen or fixed charge. The insulator has just enough extra anions to take the electrons of the faces' cut bonds. The insulator was melted and quenched between the faces by the learned potential PET-MAD, with every mass set to 25 u, under restraints that keep the channel whole, its back bonds free of anions, the anions apart and the film unpolarised. Then r²SCAN relaxed it for up to about eight steps at one k-point, with the channel's inner planes held, and lined up the two sides by the potentials at their atoms. The insulator's edges are medians over 6 cells of the glass alone, which PET-MAD quenched and r²SCAN relaxed. They are from PBE0 with 1/ε∞ of exact exchange, in one snapshot of PET-MAD's zero-point and 300 K vibrations. The channel's edges are HSE06's at r²SCAN's lattice, with the valence edge raised as spin–orbit coupling raises r²SCAN's. The code is our DFT code, but for the channel's lattice and spin–orbit shift and the glass's ε∞, which are VASP's.", "check_against_measurements": {"summary": "This method failed its check, against internal photoemission from one group on 12 channels and photoemission from seven groups on silicon. Between channels, a change in the insulator's conduction edge over the channel's valence edge was 0.68 eV off (root mean square), where 0.5 was allowed and predicting no change gives 0.70. A change of insulator was 0.69 eV off for electrons, against 0.64, and 0.87 for holes, against 0.92. Without silica, both were about twice as far off as predicting no change. Against internal photoemission, the conduction edges of insulators other than silica lay 0.5 eV too low on silicon, on average, and 0.5 eV too high on germanium. Barriers for holes were 0.7 eV too high on average, and Al₂O₃'s and HfO₂'s on silicon 0.9 to 2.3 eV too high. Nine of the alloy channels weren't compared, SiGe among them. The channel's gap, which the barrier for electrons subtracts, is unchecked, as are the density, the permittivity and the bonds.", "properties": {}}, "caveats": ["The potential feels no long-range field, and it sets where the ions near the interface end up, and so the interface's dipole. Melting eight pairs again in r²SCAN moved their mean barriers by up to 0.7 eV, and the standard errors leave that out.", "A stack has a gap if r²SCAN gives it over 0.3 eV at its one k-point. The others are averaged in, and the mean is unsound if they are the majority.", "By our own rule, a cell is partly crystallised if its cations' strongest Bragg peak is over half a perfect crystal's. Glassy ones have 0.15 to 0.4 of it, and some lie between.", "The hybrid's gaps of these glasses can miss those of real films by about 2 eV either way. Silica's is 9.9 eV against a measured 8.9 (Afanas'ev and Stesmans, 2000)."], "against_photoemission": "This very pair wasn't compared. In the check's MgO on Si, the insulator's conduction edge over the channel's valence edge is 0.80 eV below one group's measured value, and the barrier for holes is 0.31 eV above what follows from that group's gap of the insulator. Nitrogen moves the valence edge, and this design may miss by another amount.", "this_stack": {"electron_barrier_ev": 1.07, "hole_barrier_ev": 1.998, "r2scan_gap_at_one_k_point_ev": 1.097}, "mean_of_all_stacks": {"electron_barrier_ev": 0.842, "hole_barrier_ev": 2.226, "percent_with_a_gap": 100.0}, "partly_crystallised": false, "strongest_bragg_peak_of_the_cations": 0.144, "mean_atom_of_the_channel_faces": {"bonds_to_insulator_anions": 2.0, "bonds_to_insulator_cations": 0.25, "bonds_along_the_face": 0.0, "share_with_under_four_bonds": 0.0}, "largest_force_left_ev_angstrom": 0.055, "quench_ps": 14.4, "structure_from_learned_potential": {"lattice_angstrom": [[10.88, 0.0, 0.0], [0.0, 10.88, 0.0], [0.0, 0.0, 31.695]], "sites_fractional": [["Si", 0.0089, 0.0198, 0.43], ["Si", 0.2089, 0.2495, 0.4392], ["Si", 0.974, 0.4988, 0.4354], ["Si", 0.2578, 0.7818, 0.4289], ["Si", 0.4857, 0.9785, 0.4273], ["Si", 0.7553, 0.2869, 0.4312], ["Si", 0.5151, 0.5256, 0.4274], ["Si", 0.7253, 0.7296, 0.4278], ["Si", 0.1155, 0.3845, 0.3905], ["Si", 0.3676, 0.1374, 0.3943], ["Si", 0.1199, 0.8859, 0.3853], ["Si", 0.3634, 0.6281, 0.3883], ["Si", 0.6229, 0.3863, 0.3841], ["Si", 0.8625, 0.1307, 0.3902], ["Si", 0.6247, 0.8744, 0.3842], ["Si", 0.8702, 0.626, 0.3865], ["Si", 0.9969, 0.2516, 0.3459], ["Si", 0.254, 0.0086, 0.3448], ["Si", 0.9989, 0.7507, 0.3443], ["Si", 0.2457, 0.4984, 0.3452], ["Si", 0.4963, 0.2499, 0.3459], ["Si", 0.7504, 0.0023, 0.3438], ["Si", 0.4954, 0.7475, 0.3434], ["Si", 0.7526, 0.5024, 0.3416], ["Si", 0.125, 0.125, 0.3004], ["Si", 0.375, 0.375, 0.3004], ["Si", 0.125, 0.625, 0.3004], ["Si", 0.375, 0.875, 0.3004], ["Si", 0.625, 0.125, 0.3004], ["Si", 0.875, 0.375, 0.3004], ["Si", 0.625, 0.625, 0.3004], ["Si", 0.875, 0.875, 0.3004], ["Si", 0.0, 0.0, 0.2574], ["Si", 0.25, 0.25, 0.2574], ["Si", 0.0, 0.5, 0.2574], ["Si", 0.25, 0.75, 0.2574], ["Si", 0.5, 0.0, 0.2574], ["Si", 0.75, 0.25, 0.2574], ["Si", 0.5, 0.5, 0.2574], ["Si", 0.75, 0.75, 0.2574], ["Si", 0.125, 0.375, 0.2145], ["Si", 0.375, 0.125, 0.2145], ["Si", 0.125, 0.875, 0.2145], ["Si", 0.375, 0.625, 0.2145], ["Si", 0.625, 0.375, 0.2145], ["Si", 0.875, 0.125, 0.2145], ["Si", 0.625, 0.875, 0.2145], ["Si", 0.875, 0.625, 0.2145], ["Si", 0.0, 0.25, 0.1716], ["Si", 0.25, 0.0, 0.1716], ["Si", 0.0, 0.75, 0.1716], ["Si", 0.25, 0.5, 0.1716], ["Si", 0.5, 0.25, 0.1716], ["Si", 0.75, 0.0, 0.1716], ["Si", 0.5, 0.75, 0.1716], ["Si", 0.75, 0.5, 0.1716], ["Si", 0.125, 0.125, 0.1287], ["Si", 0.375, 0.375, 0.1287], ["Si", 0.125, 0.625, 0.1287], ["Si", 0.375, 0.875, 0.1287], ["Si", 0.625, 0.125, 0.1287], ["Si", 0.875, 0.375, 0.1287], ["Si", 0.625, 0.625, 0.1287], ["Si", 0.875, 0.875, 0.1287], ["Si", 0.0038, 0.9963, 0.0883], ["Si", 0.2518, 0.2489, 0.0881], ["Si", 0.0033, 0.5002, 0.0862], ["Si", 0.2534, 0.7493, 0.0856], ["Si", 0.5042, 0.9949, 0.0833], ["Si", 0.7508, 0.2464, 0.0862], ["Si", 0.5067, 0.4973, 0.0859], ["Si", 0.7539, 0.7414, 0.0821], ["Si", 0.126, 0.3705, 0.0458], ["Si", 0.3774, 0.1323, 0.044], ["Si", 0.1411, 0.8922, 0.0445], ["Si", 0.3762, 0.6175, 0.0444], ["Si", 0.643, 0.3816, 0.0421], ["Si", 0.8734, 0.1112, 0.0464], ["Si", 0.626, 0.864, 0.0376], ["Si", 0.8892, 0.6129, 0.0372], ["Si", 0.9951, 0.2423, 0.0076], ["Si", 0.2192, 0.0579, 0.9993], ["Si", 0.0126, 0.7709, 0.0053], ["Si", 0.2746, 0.466, 0.0035], ["Si", 0.4968, 0.2711, 0.0049], ["Si", 0.7843, 0.9653, 0.9988], ["Si", 0.4922, 0.7322, 0.997], ["Si", 0.8027, 0.4465, 0.9926], ["O", 0.5396, 0.4686, 0.6948], ["Mg", 0.1181, 0.5909, 0.7643], ["O", 0.9774, 0.9676, 0.4771], ["O", 0.0986, 0.0797, 0.5483], ["Mg", 0.795, 0.2787, 0.7078], ["Mg", 0.2074, 0.0954, 0.8957], ["Mg", 0.6608, 0.8877, 0.9017], ["O", 0.0343, 0.4336, 0.7404], ["Mg", 0.366, 0.2799, 0.8297], ["O", 0.4673, 0.4676, 0.5591], ["N", 0.6419, 0.6534, 0.6267], ["O", 0.5484, 0.0241, 0.8865], ["O", 0.9018, 0.8682, 0.9873], ["O", 0.3867, 0.3665, 0.9871], ["Mg", 0.8826, 0.7119, 0.7626], ["O", 0.3154, 0.9836, 0.5307], ["O", 0.3296, 0.1035, 0.8153], ["Mg", 0.6927, 0.9007, 0.7971], ["N", 0.8864, 0.3163, 0.9776], ["O", 0.1391, 0.7855, 0.6504], ["O", 0.3574, 0.9881, 0.6418], ["O", 0.1024, 0.1346, 0.4456], ["Mg", 0.1867, 0.7902, 0.851], ["Mg", 0.1525, 0.0995, 0.8085], ["Mg", 0.5462, 0.0546, 0.643], ["Mg", 0.8216, 0.4634, 0.8058], ["Mg", 0.4581, 0.2989, 0.5845], ["Mg", 0.0396, 0.1889, 0.5055], ["Mg", 0.0786, 0.2026, 0.593], ["O", 0.266, 0.6746, 0.8907], ["O", 0.4284, 0.7644, 0.5559], ["Mg", 0.2233, 0.4472, 0.6626], ["O", 0.757, 0.2602, 0.8916], ["Mg", 0.4111, 0.7632, 0.7723], ["Mg", 0.3458, 0.5672, 0.8389], ["O", 0.3939, 0.7917, 0.9644], ["Mg", 0.4057, 0.8578, 0.5018], ["Mg", 0.5939, 0.3915, 0.5125], ["Mg", 0.981, 0.7623, 0.6793], ["O", 0.4784, 0.6122, 0.7973], ["O", 0.0734, 0.813, 0.5574], ["Mg", 0.2444, 0.6739, 0.6849], ["O", 0.8303, 0.655, 0.7032], ["Mg", 0.5929, 0.1308, 0.506], ["Mg", 0.7058, 0.5363, 0.6772], ["Mg", 0.8968, 0.0272, 0.7654], ["O", 0.8732, 0.378, 0.446], ["O", 0.538, 0.9879, 0.4752], ["O", 0.3306, 0.2281, 0.8966], ["O", 0.4542, 0.4885, 0.8888], ["O", 0.0848, 0.7508, 0.9591], ["O", 0.7491, 0.0168, 0.9522], ["O", 0.7498, 0.0727, 0.5271], ["Mg", 0.7418, 0.9813, 0.5805], ["O", 0.0643, 0.5207, 0.6451], ["Mg", 0.6052, 0.3935, 0.8736], ["Mg", 0.2291, 0.3674, 0.7535], ["O", 0.7299, 0.5203, 0.8589], ["O", 0.7199, 0.1405, 0.6711], ["O", 0.5569, 0.2107, 0.9623], ["Mg", 0.4822, 0.6101, 0.6601], ["Mg", 0.1042, 0.1878, 0.7051], ["N", 0.0928, 0.091, 0.6489], ["Mg", 0.8938, 0.071, 0.6604], ["O", 0.937, 0.3403, 0.8299], ["N", 0.9657, 0.3209, 0.5512], ["O", 0.7541, 0.3537, 0.7626], ["O", 0.0184, 0.8091, 0.8713], ["Mg", 0.0231, 0.9619, 0.5934], ["Mg", 0.8612, 0.4239, 0.5092], ["O", 0.2316, 0.4347, 0.822], ["N", 0.8164, 0.3974, 0.6586], ["Mg", 0.6561, 0.1371, 0.8543], ["O", 0.9645, 0.5908, 0.8045], ["O", 0.6633, 0.3157, 0.5774], ["O", 0.5659, 0.6398, 0.9666], ["O", 0.4162, 0.714, 0.7092], ["Mg", 0.106, 0.6795, 0.5138], ["Mg", 0.4351, 0.6583, 0.9164], ["O", 0.2139, 0.7789, 0.4785], ["O", 0.4875, 0.2294, 0.642], ["O", 0.5034, 0.911, 0.7921], ["Mg", 0.8131, 0.2109, 0.5618], ["O", 0.2781, 0.0258, 0.953], ["Mg", 0.0625, 0.4632, 0.8399], ["Mg", 0.6725, 0.2858, 0.6375], ["Mg", 0.421, 0.8813, 0.6897], ["Mg", 0.4332, 0.5276, 0.7433], ["Mg", 0.8119, 0.9254, 0.5009], ["O", 0.6137, 0.6341, 0.4408], ["O", 0.2862, 0.9415, 0.7268], ["Mg", 0.7403, 0.2001, 0.9491], ["O", 0.795, 0.7651, 0.9064], ["O", 0.4719, 0.4569, 0.4697], ["O", 0.2664, 0.2544, 0.5882], ["Mg", 0.0974, 0.6605, 0.5999], ["O", 0.1027, 0.1499, 0.985], ["O", 0.777, 0.9152, 0.74], ["O", 0.2527, 0.5317, 0.7234], ["Mg", 0.9284, 0.4485, 0.6065], ["Mg", 0.1267, 0.604, 0.9229], ["Mg", 0.8255, 0.6658, 0.5229], ["O", 0.381, 0.8692, 0.4379], ["O", 0.8649, 0.863, 0.6467], ["Mg", 0.2602, 0.8476, 0.9321], ["Mg", 0.1431, 0.9308, 0.5167], ["O", 0.9935, 0.5344, 0.8918], ["Mg", 0.7276, 0.814, 0.687], ["O", 0.0518, 0.736, 0.7338], ["Mg", 0.8891, 0.6774, 0.8562], ["O", 0.8782, 0.0818, 0.5993], ["O", 0.3216, 0.584, 0.6356], ["Mg", 0.4048, 0.0518, 0.7627], ["N", 0.2094, 0.2973, 0.4908], ["Mg", 0.1044, 0.4312, 0.5258], ["Mg", 0.9487, 0.4959, 0.6922], ["Mg", 0.6419, 0.5076, 0.5817], ["Mg", 0.6595, 0.0435, 0.7187], ["Mg", 0.8555, 0.4217, 0.8997], ["Mg", 0.1587, 0.8544, 0.76], ["O", 0.9203, 0.6116, 0.5791], ["O", 0.5513, 0.27, 0.8346], ["O", 0.1346, 0.2174, 0.7656], ["O", 0.7544, 0.4897, 0.9465], ["Mg", 0.6185, 0.6553, 0.8327], ["O", 0.9228, 0.1607, 0.7246], ["Mg", 0.2881, 0.1595, 0.5342], ["Mg", 0.3451, 0.3869, 0.9227], ["O", 0.7625, 0.7386, 0.809], ["Mg", 0.3883, 0.9286, 0.5834], ["O", 0.0557, 0.1041, 0.8643], ["O", 0.5617, 0.7408, 0.8836], ["O", 0.7198, 0.5191, 0.5256], ["Mg", 0.8148, 0.7261, 0.6076], ["N", 0.9952, 0.55, 0.4855], ["Mg", 0.6838, 0.6346, 0.92], ["O", 0.1953, 0.5667, 0.551], ["Mg", 0.4491, 0.2967, 0.7016], ["O", 0.2705, 0.9299, 0.8773], ["O", 0.0496, 0.9607, 0.7893], ["N", 0.8, 0.0419, 0.8264], ["O", 0.2296, 0.496, 0.9557], ["O", 0.7617, 0.8153, 0.5556], ["Mg", 0.9437, 0.8254, 0.9261], ["O", 0.4121, 0.355, 0.7636], ["O", 0.5329, 0.1556, 0.7368], ["Mg", 0.3597, 0.394, 0.5107], ["Mg", 0.5902, 0.7828, 0.5804], ["Mg", 0.2946, 0.1691, 0.6413], ["O", 0.788, 0.7731, 0.4714], ["O", 0.2417, 0.7315, 0.7963], ["Mg", 0.1951, 0.949, 0.6671], ["Mg", 0.9698, 0.2926, 0.7699], ["O", 0.5854, 0.9225, 0.6833], ["Mg", 0.421, 0.9684, 0.8458], ["O", 0.5679, 0.9636, 0.5911], ["Mg", 0.5828, 0.2953, 0.7749], ["Mg", 0.9636, 0.9551, 0.8433], ["O", 0.4589, 0.2386, 0.525], ["Mg", 0.4444, 0.1137, 0.9259], ["Mg", 0.3575, 0.6034, 0.5744], ["O", 0.2619, 0.2863, 0.6887], ["Mg", 0.8967, 0.1874, 0.8562], ["O", 0.6894, 0.2695, 0.477]]}, "structure_after_r2scan": {"lattice_angstrom": [[10.88, 0.0, 0.0], [0.0, 10.88, 0.0], [0.0, 0.0, 31.695]], "sites_fractional": [["Si", 0.0084, 0.0195, 0.4277], ["Si", 0.2137, 0.2431, 0.4371], ["Si", 0.9766, 0.4957, 0.4335], ["Si", 0.2617, 0.7824, 0.4275], ["Si", 0.4902, 0.9776, 0.4246], ["Si", 0.758, 0.2853, 0.429], ["Si", 0.5149, 0.526, 0.4272], ["Si", 0.7264, 0.7275, 0.4259], ["Si", 0.1194, 0.3823, 0.3899], ["Si", 0.37, 0.1353, 0.393], ["Si", 0.1202, 0.8832, 0.3848], ["Si", 0.3638, 0.627, 0.3877], ["Si", 0.6218, 0.386, 0.384], ["Si", 0.8627, 0.1297, 0.3885], ["Si", 0.6268, 0.8725, 0.3823], ["Si", 0.8719, 0.6237, 0.3856], ["Si", 0.9979, 0.252, 0.3451], ["Si", 0.254, 0.0072, 0.3443], ["Si", 0.999, 0.7497, 0.3436], ["Si", 0.2462, 0.498, 0.3443], ["Si", 0.4973, 0.2496, 0.3451], ["Si", 0.7508, 0.0018, 0.3426], ["Si", 0.495, 0.7462, 0.3427], ["Si", 0.7519, 0.5014, 0.3412], ["Si", 0.125, 0.125, 0.3004], ["Si", 0.375, 0.375, 0.3004], ["Si", 0.125, 0.625, 0.3004], ["Si", 0.375, 0.875, 0.3004], ["Si", 0.625, 0.125, 0.3004], ["Si", 0.875, 0.375, 0.3004], ["Si", 0.625, 0.625, 0.3004], ["Si", 0.875, 0.875, 0.3004], ["Si", 0.0, 0.0, 0.2574], ["Si", 0.25, 0.25, 0.2574], ["Si", 0.0, 0.5, 0.2574], ["Si", 0.25, 0.75, 0.2574], ["Si", 0.5, 0.0, 0.2574], ["Si", 0.75, 0.25, 0.2574], ["Si", 0.5, 0.5, 0.2574], ["Si", 0.75, 0.75, 0.2574], ["Si", 0.125, 0.375, 0.2145], ["Si", 0.375, 0.125, 0.2145], ["Si", 0.125, 0.875, 0.2145], ["Si", 0.375, 0.625, 0.2145], ["Si", 0.625, 0.375, 0.2145], ["Si", 0.875, 0.125, 0.2145], ["Si", 0.625, 0.875, 0.2145], ["Si", 0.875, 0.625, 0.2145], ["Si", 0.0, 0.25, 0.1716], ["Si", 0.25, 0.0, 0.1716], ["Si", 0.0, 0.75, 0.1716], ["Si", 0.25, 0.5, 0.1716], ["Si", 0.5, 0.25, 0.1716], ["Si", 0.75, 0.0, 0.1716], ["Si", 0.5, 0.75, 0.1716], ["Si", 0.75, 0.5, 0.1716], ["Si", 0.125, 0.125, 0.1287], ["Si", 0.375, 0.375, 0.1287], ["Si", 0.125, 0.625, 0.1287], ["Si", 0.375, 0.875, 0.1287], ["Si", 0.625, 0.125, 0.1287], ["Si", 0.875, 0.375, 0.1287], ["Si", 0.625, 0.625, 0.1287], ["Si", 0.875, 0.875, 0.1287], ["Si", 0.0026, 0.9967, 0.0881], ["Si", 0.2515, 0.2496, 0.0876], ["Si", 0.0031, 0.5005, 0.0858], ["Si", 0.2527, 0.7498, 0.0853], ["Si", 0.5033, 0.9943, 0.0829], ["Si", 0.7494, 0.2471, 0.0858], ["Si", 0.5055, 0.4976, 0.0853], ["Si", 0.7532, 0.7412, 0.0819], ["Si", 0.1246, 0.37, 0.0448], ["Si", 0.3762, 0.1313, 0.0433], ["Si", 0.1386, 0.8915, 0.0437], ["Si", 0.3732, 0.6173, 0.0433], ["Si", 0.6407, 0.381, 0.0407], ["Si", 0.8712, 0.1111, 0.0461], ["Si", 0.6232, 0.8615, 0.0369], ["Si", 0.8866, 0.6126, 0.0365], ["Si", 0.9931, 0.2406, 0.0069], ["Si", 0.2168, 0.0575, 0.9989], ["Si", 0.0071, 0.7725, 0.0047], ["Si", 0.2722, 0.466, 0.0017], ["Si", 0.4937, 0.2706, 0.0034], ["Si", 0.7797, 0.9664, 0.9985], ["Si", 0.4895, 0.7296, 0.9953], ["Si", 0.8008, 0.4459, 0.9913], ["O", 0.5413, 0.4667, 0.6915], ["Mg", 0.1194, 0.5827, 0.7628], ["O", 0.971, 0.9808, 0.4759], ["O", 0.1133, 0.0626, 0.5473], ["Mg", 0.8053, 0.2825, 0.7052], ["Mg", 0.2013, 0.0994, 0.8969], ["Mg", 0.6518, 0.886, 0.9033], ["O", 0.0385, 0.4307, 0.7353], ["Mg", 0.3828, 0.2695, 0.8269], ["O", 0.4806, 0.4646, 0.5603], ["N", 0.6514, 0.6499, 0.6248], ["O", 0.5484, 0.0241, 0.8842], ["O", 0.8967, 0.8699, 0.9863], ["O", 0.3837, 0.3663, 0.9853], ["Mg", 0.8848, 0.7185, 0.7608], ["O", 0.3376, 0.9806, 0.5283], ["O", 0.3397, 0.1008, 0.8111], ["Mg", 0.7011, 0.9057, 0.7947], ["N", 0.8842, 0.3158, 0.9772], ["O", 0.1418, 0.7881, 0.6504], ["O", 0.3671, 0.9839, 0.6394], ["O", 0.1074, 0.1296, 0.4413], ["Mg", 0.1837, 0.8002, 0.85], ["Mg", 0.1614, 0.1014, 0.8079], ["Mg", 0.5583, 0.0528, 0.6413], ["Mg", 0.8185, 0.4684, 0.8031], ["Mg", 0.4659, 0.2938, 0.5825], ["Mg", 0.0407, 0.1619, 0.5038], ["Mg", 0.088, 0.1909, 0.5901], ["O", 0.2607, 0.6833, 0.8899], ["O", 0.4439, 0.7606, 0.5527], ["Mg", 0.2316, 0.4483, 0.6613], ["O", 0.7582, 0.2615, 0.8904], ["Mg", 0.4213, 0.7683, 0.7689], ["Mg", 0.3385, 0.5855, 0.833], ["O", 0.3953, 0.7953, 0.9626], ["Mg", 0.4331, 0.8584, 0.4997], ["Mg", 0.5938, 0.3889, 0.5113], ["Mg", 0.9854, 0.7699, 0.6802], ["O", 0.4829, 0.6154, 0.7938], ["O", 0.1038, 0.796, 0.5584], ["Mg", 0.251, 0.6777, 0.6842], ["O", 0.8382, 0.6563, 0.7008], ["Mg", 0.6003, 0.1299, 0.505], ["Mg", 0.7106, 0.5354, 0.6756], ["Mg", 0.908, 0.0298, 0.7632], ["O", 0.8767, 0.3753, 0.4425], ["O", 0.5522, 0.9872, 0.4714], ["O", 0.3299, 0.2285, 0.893], ["O", 0.4465, 0.4872, 0.8844], ["O", 0.0773, 0.7509, 0.9582], ["O", 0.7426, 0.0171, 0.9516], ["O", 0.7519, 0.0661, 0.5279], ["Mg", 0.7589, 0.9715, 0.5813], ["O", 0.0737, 0.5132, 0.6417], ["Mg", 0.6031, 0.3956, 0.8718], ["Mg", 0.2344, 0.372, 0.7526], ["O", 0.7267, 0.5231, 0.8571], ["O", 0.7329, 0.1394, 0.6679], ["O", 0.5518, 0.2124, 0.9598], ["Mg", 0.486, 0.6082, 0.6561], ["Mg", 0.114, 0.1931, 0.7043], ["N", 0.1052, 0.092, 0.6488], ["Mg", 0.9093, 0.0784, 0.6582], ["O", 0.9358, 0.3475, 0.8277], ["N", 0.9723, 0.3083, 0.5479], ["O", 0.7569, 0.359, 0.7589], ["O", 0.0139, 0.8156, 0.8699], ["Mg", 0.0361, 0.9469, 0.5934], ["Mg", 0.8616, 0.4097, 0.5065], ["O", 0.2127, 0.4735, 0.8102], ["N", 0.8214, 0.3991, 0.6549], ["Mg", 0.6606, 0.1352, 0.8531], ["O", 0.9586, 0.5951, 0.8016], ["O", 0.6726, 0.3078, 0.5756], ["O", 0.5582, 0.6338, 0.9643], ["O", 0.4253, 0.7126, 0.706], ["Mg", 0.1217, 0.6625, 0.5125], ["Mg", 0.4294, 0.6555, 0.9146], ["O", 0.2141, 0.7745, 0.4763], ["O", 0.4955, 0.2253, 0.6403], ["O", 0.5148, 0.9131, 0.7895], ["Mg", 0.82, 0.2026, 0.561], ["O", 0.2757, 0.0273, 0.9523], ["Mg", 0.0552, 0.4763, 0.8375], ["Mg", 0.6789, 0.2838, 0.6356], ["Mg", 0.4324, 0.879, 0.6865], ["Mg", 0.4378, 0.5278, 0.7409], ["Mg", 0.8106, 0.9222, 0.4992], ["O", 0.6126, 0.636, 0.4398], ["O", 0.2984, 0.9379, 0.7247], ["Mg", 0.7377, 0.2018, 0.9482], ["O", 0.7894, 0.767, 0.9054], ["O", 0.4716, 0.4599, 0.4699], ["O", 0.2759, 0.2467, 0.5856], ["Mg", 0.1091, 0.6584, 0.6025], ["O", 0.1003, 0.1486, 0.9836], ["O", 0.7942, 0.9118, 0.737], ["O", 0.2591, 0.5325, 0.7199], ["Mg", 0.9396, 0.4406, 0.6029], ["Mg", 0.1235, 0.6075, 0.922], ["Mg", 0.8401, 0.6558, 0.5189], ["O", 0.3862, 0.8686, 0.4372], ["O", 0.8738, 0.8575, 0.6419], ["Mg", 0.2613, 0.8495, 0.9301], ["Mg", 0.1702, 0.9156, 0.5185], ["O", 0.9895, 0.5417, 0.89], ["Mg", 0.7345, 0.8117, 0.6826], ["O", 0.0613, 0.7364, 0.7335], ["Mg", 0.8846, 0.6833, 0.8543], ["O", 0.897, 0.0758, 0.5969], ["O", 0.3207, 0.5928, 0.6311], ["Mg", 0.4178, 0.05, 0.7594], ["N", 0.2161, 0.2852, 0.4885], ["Mg", 0.1071, 0.414, 0.5199], ["Mg", 0.9549, 0.4973, 0.688], ["Mg", 0.6533, 0.5002, 0.5806], ["Mg", 0.6753, 0.0446, 0.7165], ["Mg", 0.8532, 0.4261, 0.8974], ["Mg", 0.1684, 0.856, 0.7594], ["O", 0.9379, 0.6052, 0.5761], ["O", 0.5617, 0.2697, 0.8322], ["O", 0.1416, 0.2212, 0.7656], ["O", 0.7539, 0.4901, 0.945], ["Mg", 0.6173, 0.6607, 0.8311], ["O", 0.9313, 0.1639, 0.7225], ["Mg", 0.3002, 0.1561, 0.531], ["Mg", 0.3436, 0.3862, 0.9205], ["O", 0.7621, 0.7431, 0.8075], ["Mg", 0.4042, 0.9245, 0.5817], ["O", 0.0565, 0.1119, 0.8626], ["O", 0.5556, 0.7407, 0.8821], ["O", 0.7279, 0.5136, 0.5241], ["Mg", 0.8275, 0.7147, 0.6049], ["N", 0.9966, 0.5439, 0.4841], ["Mg", 0.6805, 0.634, 0.9189], ["O", 0.229, 0.5361, 0.5376], ["Mg", 0.4558, 0.2953, 0.6997], ["O", 0.2695, 0.939, 0.8759], ["O", 0.0588, 0.9628, 0.7887], ["N", 0.8055, 0.0501, 0.822], ["O", 0.228, 0.4968, 0.9536], ["O", 0.7765, 0.8078, 0.5533], ["Mg", 0.9388, 0.8269, 0.9251], ["O", 0.4171, 0.3547, 0.7635], ["O", 0.5451, 0.1564, 0.7341], ["Mg", 0.3533, 0.4046, 0.5118], ["Mg", 0.6049, 0.7756, 0.5779], ["Mg", 0.3024, 0.1671, 0.6394], ["O", 0.7924, 0.7701, 0.469], ["O", 0.2588, 0.7471, 0.7976], ["Mg", 0.2056, 0.9497, 0.6668], ["Mg", 0.977, 0.2971, 0.7686], ["O", 0.5961, 0.9235, 0.6828], ["Mg", 0.4223, 0.9654, 0.8432], ["O", 0.583, 0.9544, 0.591], ["Mg", 0.5908, 0.2956, 0.7726], ["Mg", 0.9652, 0.963, 0.8418], ["O", 0.467, 0.2398, 0.5228], ["Mg", 0.4415, 0.1111, 0.9237], ["Mg", 0.3691, 0.6012, 0.5701], ["O", 0.2718, 0.2866, 0.6869], ["Mg", 0.8978, 0.1946, 0.8539], ["O", 0.6974, 0.2682, 0.4759]]}, "definitions": "The barrier for holes is the channel's valence edge less the insulator's, and that for electrons is the insulator's conduction edge less the channel's. By our own rule, the glass's valence edge passes over one filled level for every 20 anions, which in oxides usually puts it 0.2 to 0.7 eV under the highest, and with nitrogen can put it further. Its conduction edge passes over up to as many empty levels that are spread over fewer than ten atoms.", "run_times": ["r²SCAN and HSE06 on the channel's crystal in our DFT code (8 atoms): 26 s on 16 vCPUs (Intel Xeon).", "melt, quench and vibrations of the glass with PET-MAD, 6 runs (133 atoms): 2,557 to 3,021 s each on 4 vCPUs (AMD EPYC).", "r²SCAN relaxation of the glass in our DFT code, 6 runs (133 atoms): 213 to 528 s each on 16 vCPUs (AMD EPYC).", "levels of the glass in our DFT code, once with HSE06 and twice with dielectric-dependent PBE0, 6 runs (133 atoms): 305 to 602 s each on 16 vCPUs (AMD EPYC).", "melt and quench of the insulator on the channel with PET-MAD, 10 runs (252 atoms): 583 to 1,284 s each on 16 vCPUs (AMD EPYC, Intel Xeon).", "r²SCAN relaxation of the stack in our DFT code, 10 runs (252 atoms): 87 to 250 s each on 16 vCPUs (AMD EPYC, Intel Xeon)."]}